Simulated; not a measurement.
{"film": "amorphous In–Zn oxide (In:Zn = 1:5)", "defect": "two H in an oxygen vacancy", "method": "Plane-wave PAW DFT in VASP 6.6.1, with the potentials In_d, Ga_d_GW, Zn, O and H, at 450 eV, in a periodic amorphous cell of about 72 metal atoms, made self-consistent at the one k-point (¼, ¼, ¼). Each run begins with a rough one in PBEsol, which in a charged cell gives a BRMIX warning, as it starts from neutral atoms. Every run is a single point at a structure that r²SCAN relaxed in our DFT code, in a cell that a learned potential had quenched. A defect's structure is a minimum from a search about one site. It needn't be the lowest there, nor its charge the stable one. The cell has one defect for about 100 O, and a uniform background cancels any charge. Its O are matched to the perfect film's by the least movement, which also names any vacant site, and a distance from the defect is from the nearest of that site and its H. r²SCAN and LAK are meta-GGAs, and HSE06 is a screened hybrid. A quadrupole coupling, as NMR sees it, is C_Q = eQV_zz/h, where V_zz is the largest principal value in size of the electric field gradient at the nucleus, with the atoms at rest and no spin. η is that tensor's asymmetry, from 0 to 1, and near 1 the sign of C_Q means little. Q is 2.85783 for ²H, −25.58 for ¹⁷O, 772 for ¹¹⁵In, 107 for ⁷¹Ga and 122 for ⁶⁷Zn, in mb (Pyykkö, Mol. Phys. 116, 1328, 2018), the last good to 8%. The cores are frozen, so their polarisation is left out. The atoms described are any H, any hydroxyl's O, the nearest metal to any H on metal and, where electrons are trapped, the nearby metal or pair of metals whose spheres gain most s electrons in r²SCAN. Beside an H, those must also match the metals that hold the electrons in our DFT code. If that leaves no O or no metal, the most changed one is added, which is that within 4 Å whose 1s level the defect moves most, up or down. In, Ga and Zn count as bonded to O within 2.65, 2.35 and 2.5 Å, and to H within 2.45, 2.2 and 2.25, and H to O within 1.3.", "film's_making": "The film is modelled by 6 cubic, periodic and stoichiometric cells of 150 atoms, with no surface and no hydrogen of their own. A learned potential cooled each from a melt, at 30 K/ps from 1,900 to 700 K, at no pressure. Most compositions were cooled more slowly, but those like this one then tend to crystallise. 2 more of this film's cells were dropped for beginning to crystallise. r²SCAN relaxed the cells to zero pressure, though a cube keeps a shear stress of about 1 GPa, and aged them: it put a vacancy (neutral, and +2) or a proton at each O, or a hydride beside each metal atom, relaxed, undid that and relaxed again, and kept any form that was over 0.04 eV lower with no O–O or metal–metal bond. A wider search can still find lower ones. A sputtered or ALD film isn't made so, and its structure may differ.", "known_errors": "Against PySCF's r²SCAN with all electrons in 11 small molecules, the gradients at In, Ga and Zn were on average 10 to 12% too small with the usual potentials, and 2 to 4% with semicore ones, which free the next s and p shells. With either they were about 4% too small at O, and 3% too large at H. In four cells of amorphous InGaZnO₄, semicore potentials raised In's by 10%, Ga's by 9% and Zn's by 4%. No value here is corrected for that. In five defects' cells with the usual potentials, a cutoff of 600 eV or four k-points moved an element's in r²SCAN by under 1% on average. No larger cell was tried, and no second code has repeated a film.", "lab_check": "Against seven measured couplings of Zn, Ga and O in crystalline oxides and hydroxides, r²SCAN's median miss was 20%, which misses our bar of 15%, LAK's 20% and HSE06's 18%. r²SCAN's were 20 to 26% too small at three Ga, 43% at the one Zn, and up to 17% too large at three O. With semicore potentials, which we tried afterwards, its median miss was 18%. We found none at In or H, or in a film.", "series": "Quadrupole couplings: pairs of H in oxygen vacancies in amorphous In–Zn oxide (In:Zn = 1:5)", "cell": {"name": "cell 4, site 113", "atoms_with_no_defect": "In12 Zn60 O78", "side_Å": 12.29, "film's_density_g/cm³": 5.92}, "charge": "+2", "hydrogen_is": "one H on metal and a hydroxyl", "metals_about_the_vacant_site_in_the_perfect_film": "Zn4", "atoms_within_4_Å_of_the_defect_or_described_below,_by_their_numbers_in_this_cell,_xyz_in_Å": "the vacant site: -0.31 -0.15 0.28; H 149: 0.00 0.00 0.00; H 150: -0.46 1.57 -2.20; O 128: -1.47 1.67 -2.00; O 145: 0.92 1.02 -2.40; Zn 70: -1.44 1.09 -0.12; Zn 34: 1.32 0.66 1.04; Zn 46: 0.51 -0.72 -1.67; Zn 59: -2.02 0.63 -3.63; O 112: -2.78 -0.31 -0.19; Zn 33: -2.12 3.32 -3.00; Zn 39: -2.29 -1.42 1.30; Zn 31: 2.13 1.96 -1.26; O 75: -0.65 4.38 -2.39; O 130: 1.31 2.53 0.39; Zn 20: 0.45 3.98 -0.87; O 100: -0.88 -2.70 1.56; O 124: 0.83 0.54 2.88; O 108: 2.78 -0.58 0.74; O 137: -1.03 -1.87 -2.05; O 73: -1.80 -0.20 2.86; O 139: -0.50 -0.29 -4.52; In 11: 1.35 0.83 -4.44; O 102: -1.69 2.46 1.20; O 142: -2.12 2.27 -4.73; In 2: -0.05 -1.42 3.10; O 99: 1.03 2.89 -4.86; Zn 32: 1.04 4.34 -3.56; O 96: 2.23 -1.59 -2.10; O 103: 2.20 3.78 -2.08; Zn 40: 2.48 -2.49 -0.52; In 10: -1.02 1.85 3.17; Zn 69: -3.02 -1.53 -1.73; Zn 63: -0.63 -3.56 -1.26; O 144: -3.57 -0.46 -3.27; Zn 24: -0.64 2.90 -5.87", "about_this_form": ["The film doesn't go back once this defect is undone, so its changes include a lasting rearrangement."], "nuclei": [{"nucleus": "²H of atom 149", "is": "an H on metal", "neighbours_(and_how_many_O_each_metal_has)": "Zn at 1.80 Å (3 O), Zn at 1.81 Å (3 O), Zn at 1.89 Å (3 O); nearest O at 2.76 and 2.81 Å", "C_Q_MHz": {"r²SCAN": -0.031, "LAK": -0.032, "HSE06": -0.033}, "η": {"r²SCAN": 0.31, "LAK": 0.33, "HSE06": 0.29}}, {"nucleus": "²H of atom 150", "is": "a hydroxyl's H", "neighbours_(and_how_many_O_each_metal_has)": "nearest O at 1.026 and 1.50 Å; its O has Zn at 1.96 Å (3 O), Zn at 2.02 Å (4 O), Zn at 2.04 Å (4 O)", "C_Q_MHz": {"r²SCAN": 0.139, "LAK": 0.134, "HSE06": 0.139}, "η": {"r²SCAN": 0.09, "LAK": 0.1, "HSE06": 0.09}}, {"nucleus": "¹⁷O of atom 128", "is": "a hydroxyl's O", "neighbours_(and_how_many_O_each_metal_has)": "Zn at 1.96 Å (3 O), Zn at 2.02 Å (4 O), Zn at 2.04 Å (4 O); H at 1.026 Å", "from_the_defect_Å": 1.03, "in_the_perfect_film": "Zn at 1.91 Å (4 O), Zn at 1.96 Å (4 O), Zn at 2.01 Å (4 O), Zn at 2.24 Å (4 O)", "moved_from_there_Å": 0.29, "in_the_perfect_film_in_r²SCAN": {"C_Q_MHz": 3.76, "η": 0.38}, "C_Q_MHz": {"r²SCAN": 3.39, "LAK": 3.47, "HSE06": 3.46}, "η": {"r²SCAN": 0.68, "LAK": 0.85, "HSE06": 0.66}}, {"nucleus": "⁶⁷Zn of atom 34", "is": "the nearest metal to an H on metal", "neighbours": "O at 1.91, 1.93 and 1.98 Å; H at 1.80 Å; nearest metal Zn at 2.75 Å", "from_the_defect_Å": 1.8, "in_the_perfect_film": "O at 1.93, 1.94, 1.97 and 2.01 Å; nearest metal Zn at 2.73 Å", "moved_from_there_Å": 0.08, "in_the_perfect_film_in_r²SCAN": {"C_Q_MHz": 5.4, "η": 0.37}, "C_Q_MHz": {"r²SCAN": 22.6, "LAK": 22.8, "HSE06": 22.9}, "η": {"r²SCAN": 0.17, "LAK": 0.17, "HSE06": 0.19}}], "other_atoms_within_4_Å": {"columns": "the atom (and its neighbours), its distance from the defect in Å, C_Q in MHz in the perfect film in r²SCAN, the same here in r²SCAN, LAK and HSE06, and η here in r²SCAN", "rows": ["O 145 (InZn2, was InZn3) 1.50 2.24 2.24 2.03 2.37 0.49", "Zn 70 (3 O and 1 H, was 4 O) 1.72 -19.0 18.4 18.4 18.4 0.84", "Zn 46 (3 O and 1 H, was 4 O) 1.89 31.7 27.2 27.6 27.7 0.54", "Zn 59 (4 O) 2.32 -10.7 -14.4 -14.6 -15.1 0.86", "O 112 (Zn4) 2.52 1.19 1.27 1.22 1.30 0.90", "Zn 33 (4 O) 2.54 23.1 -23.8 -24.1 -24.9 0.93", "Zn 39 (4 O, was 5 O) 2.56 -18.4 -23.2 -23.4 -24.3 0.75", "Zn 31 (4 O) 2.79 -16.5 18.1 18.4 18.3 0.28", "O 75 (Zn4) 2.82 1.81 -2.56 -2.42 -2.62 0.51", "O 130 (Zn4) 2.88 4.31 3.90 3.68 4.03 0.26", "Zn 20 (4 O) 2.90 32.6 30.9 31.5 31.5 0.61", "O 100 (In2Zn, was In2Zn2) 2.91 3.55 2.67 2.51 2.83 0.58", "O 124 (In2Zn2) 2.92 1.71 2.23 2.10 2.24 0.74", "O 108 (Zn4) 2.93 -1.79 2.13 1.99 2.21 0.93", "O 137 (Zn4) 2.96 -1.52 -1.43 -1.35 -1.44 0.76", "O 73 (In2Zn2) 2.97 -2.67 2.39 2.25 2.52 0.64", "O 139 (InZn3) 2.97 -1.82 -1.63 -1.53 -1.75 0.50", "In 11 (5 O) 2.98 128 172 170 179 0.36", "O 102 (InZn3) 3.09 2.06 2.48 2.30 2.61 0.37", "O 142 (Zn4) 3.10 3.22 3.18 3.05 3.29 0.62", "In 2 (5 O) 3.10 -276 -207 -206 -220 0.48", "O 99 (InZn3) 3.32 -3.23 -2.69 -2.58 -2.83 0.12", "Zn 32 (4 O) 3.43 -16.8 18.5 19.0 18.9 0.64", "O 96 (Zn3, was Zn4) 3.45 3.60 3.20 3.03 3.29 0.54", "O 103 (Zn4) 3.46 1.03 -1.18 -1.06 -1.21 0.49", "Zn 40 (4 O) 3.55 -37.1 -51.9 -52.2 -55.0 0.69", "In 10 (6 O) 3.59 118 88 87 92 0.95", "Zn 69 (4 O) 3.65 -13.0 14.1 14.4 14.5 0.46", "Zn 63 (3 O, was 4 O) 3.76 13.9 49.3 50.1 50.0 0.18", "O 144 (Zn4) 3.86 -2.31 -2.10 -2.01 -2.17 0.95", "Zn 24 (4 O) 3.91 -11.4 -13.4 -13.6 -13.9 0.25"]}, "run_times": ["r²SCAN ground state, with core levels and field gradients, in VASP, 2 runs (150 to 151 atoms): 301 to 481 s each on 16 vCPUs (AMD EPYC).", "LAK ground state, with core levels and field gradients, in VASP (151 atoms): 521 s on 16 vCPUs (AMD EPYC).", "HSE06 ground state, with core levels and field gradients, in VASP (151 atoms): 1,778 s on 16 vCPUs (AMD EPYC)."]}